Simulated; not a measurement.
{"formula": "Cu6TaVS8", "space_group": "P-4m2", "property": "band gap under pressure", "method": {"name": "r²SCAN, from cells of slightly less and more volume with the shape and atoms relaxed, at 0 K", "program": "dft", "known_error": "In our tests of r²SCAN on nine mostly stiff crystals without moments, the gap's dE/d ln V was on average 1.0 eV from the measured one and its dE/dP 7 meV per GPa, though a soft crystal's error per GPa can be many times that."}, "notes": ["The slopes leave out spin–orbit coupling, which can change them.", "The remaining notes are on the crystal's structure and ground state.", "r²SCAN puts Cu's and Ag's filled d levels too high, so such a compound's gap is typically 0.6 to 1.1 eV too narrow, and can close."], "caution": "Some of these results are doubtful; see the notes after them.", "values": {"gap_slope_with_pressure_meV_per_GPa": 16.0, "gap_slope_with_log_volume_eV": -0.71, "least_direct_gap_slope_with_log_volume_eV": null, "hydrostatic_bulk_modulus_GPa": 44.3}, "structure": {"cell": {"a": 7.685, "c": 5.438}, "sites": [["Cu", "1a", 0, 0, 0], ["Cu", "1b", 0.5, 0.5, 0], ["Cu", "4i", 0.2461, 0.2461, 0.5], ["Ta", "1c", 0.5, 0.5, 0.5], ["V", "1d", 0, 0, 0.5], ["S", "4j", 0.2336, 0, 0.2647], ["S", "4k", 0.2546, 0.5, 0.2562]], "relaxed_in": "r²SCAN", "starting_structure": "a calculated one from the Materials Project"}, "ground_state": {"method": "r²SCAN", "program": "dft", "energy_above_hull_meV_per_atom": 0, "band_gap_eV": 1.3, "band_gap_with_spin_orbit_eV": 1.27, "magnetic_order": "none"}, "notes_on_the_results": {"notes": ["With 2% less and more volume (steps of 0.02 in ln V), and the shape and atoms relaxed, the pressure changes by +0.93 and −0.85 GPa, which is a bulk modulus of 44.3 GPa. Each 1% of volume changes a by 0.33% and c by 0.33%.", "The r²SCAN gap changes by +14 meV when squeezed and by −14 meV when stretched, so dE/d ln V is −0.71 eV and dE/dP is 16.0 meV per GPa.", "The least direct gap is given no slope, since the cell folds the bands of a smaller one.", "A slope of under 1 eV in the volume is within the method's error, so even its sign is unsure."]}, "run_times": {"this_property": ["r²SCAN relaxation in a fixed cell, 5 runs (16 atoms, 175 k-points): from 15 s (1 step) to 41 s (3 steps) on 16 vCPUs (AMD EPYC), summing to 2.2 min.", "r²SCAN single point with band energies, 3 runs (16 atoms, 45 k-points, bands at 36 k-points): 26 to 29 s each on 4 vCPUs (AMD EPYC), summing to 83 s.", "Together these used 40 vCPU-minutes."]}}